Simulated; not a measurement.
{"formula": "AgPu2S4", "space_group": "Fd-3m", "property": "electric field gradients and quadrupole couplings", "method": {"name": "r²SCAN+rVV10", "program": "dft", "known_error": "In our tests on 74 crystals, none a known magnet or with a U, 83 quadrupole couplings lay typically 10% from the measured ones, but small ones can be far off, and in four salts with nearly degenerate d orbitals Fe's Mössbauer splittings were mostly 1.6 to 3 times too large."}, "notes": ["The gradients are for atoms at rest. Vzz is the tensor's principal value of largest size. A coupling is the size of eQVzz/h, for the isotope's tabulated quadrupole moment Q (Stone, IAEA, INDC(NDS)-0833, 2021).", "Spin–orbit coupling is left out, which can move the gradients at and beside Pu. In our tests it moved some heavy elements' by next to nothing, and Bi's in Bi₂Se₃ by over half.", "The gradients are those of the magnetic state, whose order, uneven filling of the orbitals or slight distortion can give a site a gradient or an asymmetry that the structure's symmetry forbids. Where it makes a site's atoms differ, the largest is given. An NQR line leaves out the hyperfine field of that order, which would split it.", "The remaining notes are on the crystal's structure and ground state.", "A partly filled 5f shell has several states in r²SCAN, and a calculation can end in one that is up to 0.1 eV per atom above the lowest, with another gap and another ranking of the magnetic orders.", "r²SCAN puts the filled 5f levels of plutonium too high and the empty ones too low, which can close a gap, and then makes its magnetic order unreliable.", "r²SCAN+rVV10 can give a metal moments that are too large, or that the real one lacks, and can choose the wrong order."], "caution": "Some of these results are doubtful; see the notes after them.", "values": {"sites": {"Ag": {"Vzz_1e21_V_per_m2": 0.01}, "Pu": {"Vzz_1e21_V_per_m2": null}, "S": {"Vzz_1e21_V_per_m2": 4.13, "asymmetry": 0.07, "Vzz_axis": "along ⟨111⟩ (towards a neighbouring Ag)", "isotope": "33S", "quadrupole_coupling_size_MHz": 6.94, "highest_NQR_line_MHz": 3.47}}}, "structure": {"origin_choice": 2, "cell": {"a": 11.302}, "sites": [["Ag", "8a", 0.125, 0.125, 0.125], ["Pu", "16d", 0.5, 0.5, 0.5], ["S", "32e", 0.2584, 0.2584, 0.2584]], "relaxed_in": "r²SCAN+rVV10", "starting_structure": "a calculated one from the Alexandria database"}, "ground_state": {"method": "r²SCAN+rVV10", "program": "dft", "energy_above_hull_meV_per_atom": 71, "magnetic_order": "ferromagnetic"}, "notes_on_the_results": {"notes": ["In 10²¹ V/m², Vzz comes out as −7.81 (asymmetry 0.74) at Pu. That isn't given as a value, since the f shell may be partly filled, and this calculation can't be relied on for which of its orbitals are filled.", "Among the atoms of S, Vzz lies along 4 different directions.", "By Löwdin's projections, S's p orbital along the axis of Vzz holds 1.51 electrons, and the two across it 1.54 each on average. These counts move charge from anions to cations, so they compare only between sites with like neighbours, and to about 0.03 electron. In our tests an imbalance of under 0.2 electron followed the gradient poorly.", "At Ag, a coarser mesh of k-points may change the gradient by up to a quarter, or by 0.04 × 10²¹ V/m² where it is small.", "At Ag the asymmetry comes out as 0.00. Only Vzz is given as a value, and it shows only that the gradient is near zero, since in a metal so small a one may be mostly the k-mesh's noise.", "The remaining notes are on the crystal's structure and ground state.", "The ground state's moments on plutonium are the spins alone, without the orbital moments that spin–orbit coupling brings. The real moments on plutonium, and their order, may be quite different, or they may vanish."]}, "run_times": {"this_property": ["r²SCAN+rVV10 single point with electric field gradients, 2 runs (14 atoms, spin-polarised): 1.9 min (7×7×7 k-mesh) and 9.8 min (8×8×8 k-mesh) on 16 vCPUs (Intel Xeon).", "r²SCAN+rVV10 single point (14 atoms, 7×7×7 k-mesh, spin-polarised): 89 s on 16 vCPUs (Intel Xeon).", "Together these used 3.5 vCPU-hours."]}}